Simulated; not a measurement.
{"formula": "Fe2TiO4", "space_group": "C2/c", "property": "band gap", "method": {"name": "HSE06, without phonons or spin–orbit coupling", "program": "dft", "known_error": "In our tests on 44 magnetic insulators of 3d metals, HSE06 missed the measured gap, mostly an edge of absorption, by 0.7 eV on average, and was usually too wide."}, "notes": ["The least direct gap is taken within one spin.", "Coordinates of k are in the reciprocal axes of the conventional cell.", "The remaining notes are on the crystal's structure and ground state.", "r²SCAN+U can choose the wrong magnetic order, or give one to a crystal that really has none."], "caution": "The crystal's structure or ground state is in some doubt; see the notes after the results.", "values": {"band_gap_eV": 1.24, "gap_type": "indirect", "valence_top_at": "zone-boundary point k = (0, 1, 0)", "conduction_bottom_at": "Γ", "least_direct_gap_eV": 1.39, "least_direct_gap_at": "zone-boundary point k = (0, 1, 0)", "sizes_of_the_largest_moments_within_atomic_spheres_μB": {"Fe": 3.41}}, "measured": ["Measured on Fe2TiO4 (Fd-3m): band gap 2.2 eV.", "Measured on Fe2TiO4 (Fd-3m): band gap 2.12 eV.", "Measured on Fe2TiO4 (phase not stated): ordered moment 4.2 μB (for Fe, 4.2 K)."], "structure": {"cell": {"a": 8.281, "b": 8.905, "c": 5.901, "beta": 133.9}, "sites": [["Fe", "4a", 0, 0, 0], ["Fe", "4e", 0, 0.3873, 0.25], ["Ti", "4c", 0.25, 0.25, 0], ["O", "8f", 0.0048, 0.2482, 0.53], ["O", "8f", 0.2435, 0.0313, 1.0011]], "relaxed_in": "r²SCAN+U (U = 2.5 eV on Fe and 1.4 eV on Ti)", "starting_structure": "a calculated one from the Materials Project"}, "ground_state": {"method": "r²SCAN+U", "program": "dft", "energy_above_hull_meV_per_atom": 20, "band_gap_eV": 0.77, "magnetic_order": "ferrimagnetic"}, "notes_on_the_results": {"notes": ["Both edges belong to the spin of the negative moments.", "The remaining notes are on the crystal's structure and ground state.", "Another structure of this formula, one built by analogy with a form of Mn₂TiO₄, in space group P4_3, lies 15 meV per atom below the crystal.", "Another structure of this formula, in space group C2/m, lies 9 meV per atom below the crystal.", "One structure of this formula that might lie lower, Fe₂TiO₄ (from the Materials Project, space group Cm, with 56 atoms in its primitive cell), went uncalculated, so the energy above the hull may be too low.", "The lowest calculated mixture of competing phases rests on the fitted energy of Fe, with which that metal's compounds are usually off by 0.1 eV for each of its atoms, and seldom by over 0.3. Alloys and other metal-rich compounds of Fe are left out in r²SCAN+U, and one of them might lower the mixture."]}, "run_times": {"this_property": ["HSE06 single point with band energies, 2 runs (14 atoms, 48 k-points, bands at 3 k-points, spin-polarised): 43 to 53 s each on 16 vCPUs (AMD EPYC).", "PBEsol+U single point, 2 runs (14 atoms, 16 k-points, spin-polarised): 7 to 11 s each on 4 vCPUs (AMD EPYC).", "PBEsol+U search for the lowest filling of the orbitals (14 atoms, 16 k-points, spin-polarised, light settings): 35 s on 4 vCPUs (AMD EPYC).", "Together these used 29 vCPU-minutes."]}}